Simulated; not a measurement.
{"material": "amorphous Al₀.₇Nb₀.₃O₁.₈ on GaN", "family": "amorphous insulators on GaN and silicon carbide", "design": {"channel": "GaN", "host": "Al", "guest": "Nb", "share": 0.3, "nitrogen": 0}, "what": "one cell of amorphous Al₀.₇Nb₀.₃O₁.₈", "formula": "Al28Nb12O72", "method": "Quenched from the melt with the learned potential PET-MAD, which also gave the vibrations, and relaxed with its cell in r²SCAN (our DFT code). The gap with vibrations is from one snapshot, so its difference from the gap at rest is noisy. A gap is at Γ. It passes over one filled level for every 20 anions, and up to as many empty ones that are spread over fewer than ten atoms. The number of empty levels that are passed over is 4 in r²SCAN, 3 in HSE06, and in dielectric-dependent PBE0 3 at rest and 3 in the snapshot. So those four gaps may not all end on the same level. With 3 empty levels passed over in each, and the same filled ones, the gaps would be 3.90, 5.10, 6.58 and 6.35 eV. Our DFT code is version 0.2.0, and VASP is version 6.6.1, in our patched build r10. PET-MAD gives forces in two ways, as the gradient of its energy and by a quicker direct prediction, which needn't agree with it. This cell was quenched with the gradient, and the glasses in the method's own check against measurements with the direct forces. The optical permittivity is from r²SCAN in VASP.", "check_against_measurements": {"summary": "Barriers for holes were compared with 18 photoemission values from three groups, mostly of simple oxides on GaN. A change of insulator within one group's values was 0.63 eV off, against 1.03 eV for predicting no change, but among the metal oxides alone it was hardly better than predicting no change. Barriers for electrons failed the same check (1.6 eV off, no better than no change), and oxynitrides, the interface's own dipole and the other properties are unchecked.", "properties": {"barrier for holes": {"bar": "missed, with an error in a change of 0.63 eV, where 0.5 was allowed and predicting no change gives 1.03", "least_change_taken_as_resolved": "0.65 eV"}}, "failed": {"barrier for electrons": "an error in a change of 1.63 eV, against a bar of 0.50 and 1.60 for predicting no change"}}, "known_limit": "Against 12 measured cases on GaN and SiC, ten of this method's conduction edges were within about 0.8 eV, as often high as low. MgO's was about 3 eV too low, and that of an oxide of Al and Ti 1.5 eV too high. So a change in the barrier for electrons between insulators was no better than predicting none.", "caveats": ["By our own rule, a cell is partly crystallised if its cations' strongest Bragg peak is over half a perfect crystal's. Glassy ones have 0.15 to 0.4 of it, and some lie between.", "The hybrid's gaps of these glasses can miss those of real films by about 2 eV either way. Silica's is 9.9 eV against a measured 8.9 (Afanas'ev and Stesmans, 2000), and MgO's barriers on GaN are 2.3 eV for holes and 0.1 for electrons, against a measured 1.2 and 2.8 (Supardan and colleagues, 2019)."], "quench_ps": 13.8, "partly_crystallised": false, "density_g_cm3": 3.499, "optical_permittivity_zz": 3.112, "gap_ev": {"r2scan": 3.933, "hse06": 5.1, "dielectric_dependent_pbe0": 6.584, "dielectric_dependent_pbe0_with_vibrations": 6.352}, "cations": {"Al": {"anions_around": 4.536, "median_bond_angstrom": 1.801}, "Nb": {"anions_around": 5.417, "median_bond_angstrom": 1.972}}, "largest_force_left_ev_angstrom": 0.057, "structure_from_learned_potential": {"lattice_angstrom": [[11.33, 0.0, 0.0], [0.0, 11.33, 0.0], [0.0, 0.0, 11.33]], "sites_fractional": [["O", 0.7018, 0.3396, 0.8723], ["Al", 0.4602, 0.7133, 0.8096], ["Al", 0.7446, 0.7395, 0.7787], ["Al", 0.2886, 0.5609, 0.3876], ["Al", 0.297, 0.9068, 0.1663], ["O", 0.2129, 0.6485, 0.0759], ["O", 0.4509, 0.695, 0.6258], ["O", 0.1402, 0.5001, 0.6911], ["Al", 0.3757, 0.3287, 0.9592], ["O", 0.2845, 0.6984, 0.4716], ["O", 0.5442, 0.0856, 0.24], ["Nb", 0.433, 0.7727, 0.3981], ["Al", 0.281, 0.9313, 0.8714], ["O", 0.9809, 0.1578, 0.8536], ["O", 0.3393, 0.2345, 0.3443], ["O", 0.0878, 0.1741, 0.3125], ["O", 0.4008, 0.8172, 0.2407], ["O", 0.7772, 0.133, 0.8142], ["O", 0.2597, 0.2547, 0.6427], ["Al", 0.9022, 0.6549, 0.9741], ["Nb", 0.2572, 0.6452, 0.6406], ["Nb", 0.6375, 0.3446, 0.0552], ["Al", 0.8178, 0.6427, 0.5301], ["Al", 0.4077, 0.2064, 0.6852], ["O", 0.4443, 0.5974, 0.3716], ["O", 0.7517, 0.9323, 0.427], ["Nb", 0.6378, 0.3394, 0.5258], ["O", 0.5583, 0.5819, 0.1589], ["O", 0.4182, 0.874, 0.8042], ["Al", 0.9191, 0.432, 0.1281], ["O", 0.7922, 0.0451, 0.62], ["Al", 0.4955, 0.4857, 0.2731], ["O", 0.0032, 0.0495, 0.1078], ["O", 0.5003, 0.7539, 0.9635], ["O", 0.2793, 0.4854, 0.5238], ["O", 0.9247, 0.5838, 0.1094], ["Nb", 0.6195, 0.7207, 0.0921], ["O", 0.6705, 0.1849, 0.0616], ["Nb", 0.9333, 0.1378, 0.2313], ["O", 0.5733, 0.9418, 0.6307], ["Al", 0.5584, 0.35, 0.7975], ["O", 0.9299, 0.3789, 0.7402], ["Al", 0.0144, 0.8959, 0.1167], ["Al", 0.5736, 0.5929, 0.6307], ["O", 0.0719, 0.4176, 0.1748], ["O", 0.3265, 0.468, 0.255], ["O", 0.9327, 0.8547, 0.2422], ["O", 0.7889, 0.0494, 0.225], ["Al", 0.8008, 0.8282, 0.3197], ["Al", 0.1255, 0.852, 0.7329], ["O", 0.5225, 0.344, 0.1877], ["O", 0.7522, 0.4338, 0.1114], ["O", 0.2628, 0.8298, 0.6546], ["O", 0.0955, 0.7071, 0.6827], ["O", 0.2617, 0.4133, 0.0095], ["Al", 0.2309, 0.1221, 0.3449], ["O", 0.5932, 0.7713, 0.4383], ["O", 0.9907, 0.7894, 0.0086], ["O", 0.8012, 0.3453, 0.536], ["O", 0.567, 0.2241, 0.6755], ["O", 0.5135, 0.4088, 0.9498], ["O", 0.7423, 0.6952, 0.9898], ["O", 0.5621, 0.4026, 0.3998], ["O", 0.0457, 0.5932, 0.9], ["O", 0.1849, 0.0093, 0.7718], ["O", 0.1497, 0.6086, 0.3134], ["O", 0.3981, 0.9077, 0.4798], ["Al", 0.1231, 0.7062, 0.9669], ["Al", 0.932, 0.4043, 0.5861], ["Al", 0.4949, 0.9158, 0.9574], ["O", 0.7638, 0.7643, 0.6191], ["O", 0.9304, 0.3609, 0.9862], ["O", 0.0917, 0.8298, 0.4433], ["O", 0.9761, 0.9039, 0.7463], ["O", 0.3011, 0.0483, 0.2304], ["O", 0.6058, 0.9231, 0.0659], ["Al", 0.1879, 0.3858, 0.5982], ["Nb", 0.8708, 0.2893, 0.8613], ["Al", 0.6592, 0.0477, 0.1417], ["Nb", 0.0504, 0.7461, 0.3265], ["O", 0.149, 0.8529, 0.1898], ["O", 0.3296, 0.6268, 0.7898], ["O", 0.5525, 0.4397, 0.668], ["O", 0.8909, 0.2856, 0.2005], ["O", 0.0329, 0.1251, 0.6267], ["O", 0.0567, 0.3314, 0.5224], ["O", 0.409, 0.2833, 0.8168], ["O", 0.6955, 0.7812, 0.2221], ["O", 0.6079, 0.6616, 0.7725], ["O", 0.9314, 0.558, 0.5947], ["Al", 0.0446, 0.1765, 0.4717], ["Al", 0.7683, 0.0832, 0.4667], ["Al", 0.4042, 0.9095, 0.6365], ["Nb", 0.9267, 0.0552, 0.7319], ["O", 0.6893, 0.557, 0.535], ["O", 0.1809, 0.8173, 0.88], ["O", 0.7178, 0.8936, 0.8155], ["O", 0.6537, 0.1863, 0.4612], ["O", 0.383, 0.2073, 0.0554], ["O", 0.366, 0.0629, 0.656], ["Al", 0.0077, 0.5884, 0.7446], ["Al", 0.6694, 0.8591, 0.5382], ["O", 0.9049, 0.1316, 0.4151], ["O", 0.8676, 0.6538, 0.8109], ["Al", 0.2081, 0.1, 0.6416], ["Nb", 0.6512, 0.0321, 0.7605], ["Nb", 0.4278, 0.1917, 0.2129], ["Nb", 0.2051, 0.4965, 0.138], ["O", 0.8779, 0.709, 0.3979], ["O", 0.1836, 0.09, 0.487], ["O", 0.5376, 0.0496, 0.8728], ["O", 0.3448, 0.9415, 0.0146]]}, "structure_after_r2scan": {"lattice_angstrom": [[11.417, 0.079, 0.081], [0.079, 11.021, 0.191], [0.081, 0.191, 11.403]], "sites_fractional": [["O", 0.697, 0.3434, 0.8705], ["Al", 0.4609, 0.7053, 0.8302], ["Al", 0.7371, 0.7329, 0.7854], ["Al", 0.2886, 0.5662, 0.3887], ["Al", 0.2973, 0.9061, 0.1606], ["O", 0.2073, 0.6401, 0.0762], ["O", 0.4644, 0.7199, 0.6006], ["O", 0.1417, 0.4978, 0.6907], ["Al", 0.3753, 0.3262, 0.9618], ["O", 0.281, 0.7041, 0.4724], ["O", 0.5493, 0.0773, 0.2489], ["Nb", 0.4367, 0.7804, 0.3983], ["Al", 0.2829, 0.9263, 0.8659], ["O", 0.9807, 0.1608, 0.8509], ["O", 0.3387, 0.2311, 0.3427], ["O", 0.0876, 0.1644, 0.3092], ["O", 0.4009, 0.818, 0.2387], ["O", 0.7771, 0.1315, 0.8199], ["O", 0.2607, 0.2513, 0.6455], ["Al", 0.8995, 0.6555, 0.9665], ["Nb", 0.2558, 0.6451, 0.6375], ["Nb", 0.6311, 0.3446, 0.0542], ["Al", 0.8158, 0.6462, 0.5267], ["Al", 0.4072, 0.2023, 0.6923], ["O", 0.4427, 0.6018, 0.3726], ["O", 0.755, 0.941, 0.4355], ["Nb", 0.6391, 0.3487, 0.5293], ["O", 0.5653, 0.5854, 0.1644], ["O", 0.4201, 0.8656, 0.8055], ["Al", 0.9144, 0.4277, 0.1257], ["O", 0.7945, 0.0541, 0.6271], ["Al", 0.4949, 0.4882, 0.276], ["O", 0.0024, 0.0556, 0.1014], ["O", 0.4998, 0.7503, 0.974], ["O", 0.2807, 0.4851, 0.5249], ["O", 0.9139, 0.5825, 0.1027], ["Nb", 0.6291, 0.7255, 0.0943], ["O", 0.6748, 0.1823, 0.0651], ["Nb", 0.9349, 0.1288, 0.2328], ["O", 0.5754, 0.9485, 0.6274], ["Al", 0.5537, 0.3543, 0.7978], ["O", 0.9315, 0.3918, 0.7427], ["Al", 0.0208, 0.8969, 0.1103], ["Al", 0.5742, 0.6033, 0.6274], ["O", 0.0629, 0.4167, 0.1837], ["O", 0.3275, 0.4695, 0.2612], ["O", 0.9437, 0.8655, 0.2422], ["O", 0.7897, 0.0266, 0.2268], ["Al", 0.8029, 0.8585, 0.3109], ["Al", 0.1247, 0.85, 0.7361], ["O", 0.5216, 0.3453, 0.1912], ["O", 0.7468, 0.4303, 0.1053], ["O", 0.2629, 0.8291, 0.6559], ["O", 0.0947, 0.706, 0.6815], ["O", 0.2595, 0.3979, 0.0279], ["Al", 0.2325, 0.1164, 0.3442], ["O", 0.5981, 0.7838, 0.4199], ["O", 0.9903, 0.7908, 0.0056], ["O", 0.8037, 0.3382, 0.5462], ["O", 0.5663, 0.224, 0.6812], ["O", 0.5075, 0.4147, 0.9475], ["O", 0.7401, 0.7012, 0.975], ["O", 0.5646, 0.4077, 0.4007], ["O", 0.0431, 0.5905, 0.8973], ["O", 0.1809, 0.0075, 0.7727], ["O", 0.1483, 0.6086, 0.3172], ["O", 0.3966, 0.9188, 0.4754], ["Al", 0.1188, 0.6998, 0.9672], ["Al", 0.9319, 0.4041, 0.5858], ["Al", 0.4931, 0.9175, 0.9569], ["O", 0.7492, 0.7579, 0.62], ["O", 0.927, 0.3559, 0.9863], ["O", 0.0898, 0.84, 0.4431], ["O", 0.9749, 0.8979, 0.756], ["O", 0.3022, 0.0484, 0.2262], ["O", 0.6015, 0.9222, 0.0665], ["Al", 0.1869, 0.3832, 0.5969], ["Nb", 0.8668, 0.2922, 0.861], ["Al", 0.6601, 0.0422, 0.1455], ["Nb", 0.0469, 0.7502, 0.3342], ["O", 0.1526, 0.8523, 0.1823], ["O", 0.3452, 0.6187, 0.7757], ["O", 0.5469, 0.4457, 0.6652], ["O", 0.8851, 0.279, 0.2032], ["O", 0.031, 0.1204, 0.6246], ["O", 0.0578, 0.3317, 0.5211], ["O", 0.4051, 0.2859, 0.8183], ["O", 0.7154, 0.7838, 0.2131], ["O", 0.5997, 0.6563, 0.7745], ["O", 0.9333, 0.562, 0.5873], ["Al", 0.0445, 0.1732, 0.4701], ["Al", 0.7706, 0.0923, 0.477], ["Al", 0.4115, 0.8975, 0.6326], ["Nb", 0.927, 0.0547, 0.7361], ["O", 0.6901, 0.5536, 0.5336], ["O", 0.187, 0.8069, 0.8784], ["O", 0.7115, 0.8909, 0.8134], ["O", 0.653, 0.1926, 0.4657], ["O", 0.4067, 0.2007, 0.0552], ["O", 0.3678, 0.0559, 0.6617], ["Al", 0.005, 0.5815, 0.7429], ["Al", 0.6628, 0.8599, 0.5333], ["O", 0.906, 0.13, 0.4149], ["O", 0.8653, 0.6477, 0.8057], ["Al", 0.2122, 0.095, 0.6399], ["Nb", 0.6498, 0.0368, 0.7573], ["Nb", 0.4325, 0.1864, 0.2164], ["Nb", 0.2011, 0.489, 0.1501], ["O", 0.876, 0.7218, 0.3975], ["O", 0.1854, 0.0892, 0.4877], ["O", 0.5338, 0.0514, 0.8689], ["O", 0.3419, 0.9421, 0.0084]]}, "run_times": ["r²SCAN and HSE06 on the channel's crystal in our DFT code (4 atoms): 11 s on 16 vCPUs (Intel Xeon).", "melt and quench of the insulator on the channel with PET-MAD, 10 runs (289 atoms): 715 to 1,862 s each on 16 vCPUs (AMD EPYC, Intel Xeon).", "r²SCAN relaxation of the stack in our DFT code, 10 runs (379 atoms): 318 to 769 s each on 16 vCPUs (AMD EPYC, Intel Xeon).", "melt, quench and vibrations of the glass with PET-MAD, on its energy's gradient, 6 runs (112 atoms): 5,863 to 6,122 s each on 4 vCPUs (AMD EPYC).", "r²SCAN relaxation of the glass in our DFT code, 6 runs (112 atoms): 132 to 457 s each on 16 vCPUs (AMD EPYC).", "levels of the glass in our DFT code, once with HSE06 and twice with dielectric-dependent PBE0, 6 runs (112 atoms): 163 to 801 s each on 16 vCPUs (AMD EPYC, Intel Xeon)."]}